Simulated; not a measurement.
{"formula": "NpPt5Si", "space_group": "P4/mmm", "property": "plasma frequency and Fermi velocity", "method": {"name": "r²SCAN", "program": "The DFT code and BoltzTraP2 26.3.1", "known_error": "In our tests on 28 metals, its plasma frequencies missed the measured ones by 13% in the median and were mostly too high, most of all in the magnets Fe and FeSn, at 1.7 and 2.6 times the measured."}, "notes": ["BoltzTraP2 interpolated the bands from 243 irreducible k-points. The sums over the Fermi surface are at 300 K, without spin–orbit coupling. The plasma frequency is Drude's, unscreened. All electrons are taken to have one mean free path λ, which isn't calculated. Correlations that make electrons heavier are left out.", "In reality an actinide's 5f bands are much changed by spin–orbit coupling and by correlation, which are left out, so these figures are only a rough guide wherever those bands reach the Fermi level.", "These are the figures of the magnetic order that is given, and can change much with that order.", "The remaining notes are on the crystal's structure and ground state.", "A partly filled 5f shell has several states in r²SCAN, and a calculation can end in one that is up to 0.1 eV per atom above the lowest, with another gap and another ranking of the magnetic orders. In our tests, r²SCAN's volumes for metals with moments on uranium, plutonium or americium ran from 6% too small to 15% too large.", "The ground state's moments on neptunium are the spins alone, without the orbital moments that spin–orbit coupling brings. The real moments on neptunium, and their order, may be quite different, and in many such metals they vanish.", "DFT can miss strong correlation in the 5f bands of neptunium, so the real states at the Fermi level may be quite different.", "r²SCAN can give a metal moments that are too large, or that the real one lacks, and can choose the wrong order."], "caution": "The crystal's structure or ground state is in some doubt; see the notes after the results.", "values": {"plasma_frequency_eV": 2.47, "rms_fermi_velocity_1e5_m_per_s": 3.16, "resistivity_times_mean_free_path_1e-16_ohm_m2": 28.8, "lowest_plasma_frequency_eV": 1.64, "highest_plasma_frequency_eV": 2.8, "resistivity_times_mean_free_path_along_best_axis_1e-16_ohm_m2": 22.7, "resistivity_times_mean_free_path_along_worst_axis_1e-16_ohm_m2": 62.5}, "structure": {"cell": {"a": 4.06, "c": 7.154}, "sites": [["Np", "1a", 0, 0, 0], ["Pt", "1c", 0.5, 0.5, 0], ["Pt", "4i", 0, 0.5, 0.2999], ["Si", "1d", 0.5, 0.5, 0.5]], "relaxed_in": "r²SCAN", "starting_structure": "a guess, made by putting other elements into another crystal's structure, and relaxing or resizing it with learned potentials"}, "ground_state": {"method": "r²SCAN", "program": "dft", "energy_above_hull_meV_per_atom": 0, "magnetic_order": "antiferromagnetic", "kind_of_order_is_decided_in_this_method": false}, "notes_on_the_results": {"notes": ["The plasma frequency is 2.80 eV in the ab plane and 1.64 along c, with a root mean square of 2.47. On their own k-mesh, these sums have 0.39 states per eV and atom at the Fermi level.", "The resistivity times λ is 22.7 × 10⁻¹⁶ Ω m² in the ab plane and 62.5 along c, with a harmonic mean of 28.8.", "The remaining notes are on the crystal's structure and ground state.", "The magnetic order is undecided, since the lowest states are too close to rank with confidence.", "Spin–orbit coupling takes the ground state's density of states at the Fermi level from 0.41 to 0.01 per eV per atom."]}, "run_times": {"this_property": ["r²SCAN single point with band energies, 5 runs (14 atoms, 392 k-points, spin-polarised): from 56 s (bands at 45 k-points) to 2.9 min (bands at 98 k-points) on 16 vCPUs (Intel Xeon), summing to 9.4 min.", "BoltzTraP2, band interpolation and Boltzmann transport, 3 runs (14 atoms, 22 bands): from 6 s (243 irreducible k-points) to 7 s (98 irreducible k-points) on 4 vCPUs (AMD EPYC), summing to 20 s.", "Together these used 2.5 vCPU-hours."]}}